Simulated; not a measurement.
{"formula": "Sc2Se2S", "space_group": "C2/m", "property": "elastic stiffness", "method": {"name": "r²SCAN, from the stresses under strains of about 1% with the atoms relaxed, at 0 K", "program": "dft", "known_error": "In our tests of r²SCAN on semiconductors and insulators without moments, the bulk modulus was typically 6% from the measured one (167 crystals), and the shear modulus 4%, mostly too high (57)."}, "notes": ["The constants are the independent ones, in Voigt's notation, with x along a and y in the plane of a and b.", "The first three moduli are a polycrystal's, as Hill's means of Reuss's and Voigt's bounds, and they give the sound speeds and the Debye temperature. The hydrostatic bulk modulus is a single crystal's, in the limit of zero pressure. The minimum conductivity is Cahill's estimate of what vibrations alone would carry in the same solid fully disordered, at high temperature, and isn't the crystal's.", "An elastically stable crystal can still have unstable vibrations."], "structure": {"cell": {"a": 6.526, "b": 11.458, "c": 6.487, "beta": 107.19}, "sites": [["Sc", "2a", 0, 0, 0], ["Sc", "2d", 0, 0.5, 0.5], ["Sc", "4g", 0, 0.3375, 0], ["Se", "8j", 0.2423, 0.164, 0.2519], ["S", "4i", 0.2745, 0, 0.7683]], "relaxed_in": "r²SCAN", "starting_structure": "a calculated one, made by putting other elements into a structure from the Materials Project or the Crystallography Open Database and relaxing it with the learned potential PET-OMat"}, "values": {"bulk_modulus_GPa": 54.9, "shear_modulus_GPa": 38.5, "young_modulus_GPa": 93.6, "poisson_ratio": 0.22, "elastically_stable": true, "elastic_constants_GPa": {"C11": 109, "C12": 28.5, "C13": 27.4, "C22": 113, "C23": 31.3, "C33": 99.1, "C44": 40.7, "C55": 33.3, "C66": 42.8, "C15": -1.8, "C25": 6.2, "C35": -1.6, "C46": 5.8}, "density_g_per_cm3": 4.01, "hydrostatic_bulk_modulus_GPa": 54.8, "bulk_modulus_bounds_GPa": [54.8, 55.0], "shear_modulus_bounds_GPa": [38.0, 38.9], "universal_anisotropy_index": 0.12, "bulk_over_shear_modulus": 1.43, "young_moduli_along_x_y_z_GPa": [97.4, 97.3, 86.4], "linear_compressibilities_along_x_y_z_per_TPa": [6.05, 5.52, 6.67], "longitudinal_sound_speed_km_per_s": 5.14, "transverse_sound_speed_km_per_s": 3.1, "mean_sound_speed_km_per_s": 3.42, "debye_temperature_K": 358, "minimum_lattice_thermal_conductivity_W_per_m_K": 0.78}, "ground_state": {"method": "r²SCAN", "program": "dft", "energy_above_hull_meV_per_atom": 8, "magnetic_order": "none"}, "notes_on_the_results": {"notes": ["The remaining notes are on the crystal's structure and ground state.", "At its size, the gap in r²SCAN is typically 20 to 40% too narrow, by our tests, and can be under half the real one."]}, "run_times": {"this_property": ["r²SCAN relaxation in a fixed cell for the elastic constants, 9 runs (10 atoms, 100 k-points): from 16 s to 48 s (both of those: 5 steps) on 16 vCPUs, summing to 4.2 min."]}}